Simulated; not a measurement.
{"material": "Ni3ZnB2", "space_group": "C2/m (12)", "method": "Plane-wave PAW DFT in our DFT code, on a perfect, fully ordered crystal, which may really be disordered, or stable only at another pressure or temperature. The main method, r²SCAN, relaxed it at 0 K within its space group, and searched its primitive cell for a lower electronic or magnetic state. Its Fermi surface is in r²SCAN, PBEsol, LAK (the meta-GGA of Lebeda, Aschebrock and Kümmel) and HSE06, all from that structure and any moments, with no further search. Spin–orbit coupling is left out unless it's named. The interpolated bands were cut into sheets at a row of energies, for a thermal mean at 295 K, and Chambers's formula was summed over the electrons' semiclassical orbits on them, without magnetic breakdown. Except in any section on phonons, the scattering isn't calculated. Every state is assumed to have either the same mean free path λ or the same relaxation time, whose size then cancels from the weak-field Hall coefficient.", "definitions": "The Hall tensor R is that of E = (R B) × J, and is negative for electrons. Its mean is a third of its trace. The Hall density is 1/|eR|, from that mean, and counts the carriers only for a single round pocket. ρλ is the resistivity times an equal path, and its mean is that of the mean conductivity. The Hall mobility is the size of the mean R over the mean resistivity, so in an anisotropic metal it mixes directions. It's left out where the anisotropy is extreme, or puts it above the mobility for every choice of axes. The ballistic conductance is per area of the named plane. x lies along a, y in the plane of a and b, and z at right angles to both.", "tests": "Our tests, as shares of a Hall tensor's largest component (or of 0.5e-10 m³/C, if that is more), for assumed scattering: in the main method, finer meshes and sheets moved about 4,000 metals' tensors at 0 K by a median 0.3%, about one in 100 by over 10%, and the worst by 56%. Our own sum over the triangles stands in for the orbits where the usual sheets failed, where ρλ differs over tenfold between directions, or where the tensors at 0 and 295 K lie very far apart. In PBEsol, VASP with BoltzTraP2 repeated 131 cells of up to 8 atoms within a median 2.5% for equal paths and 5% for equal times, though a tenth were over about 20% off, and the worst 73%. The finer settings moved the mean transverse magnetoresistance at 100 T nm by a median 0.3% of itself and up to 20%, where it's over 0.001%. HSE06's k-mesh is twice as coarse as the others', and neither it nor the phonons' meshes were tested.", "lab_check": "Our Hall coefficients missed their lab check, which was fixed beforehand for equal paths. In 15 nonmagnetic compounds at room temperature, two of them silicides and none an aluminide, the main method's differed from the measured ones by a median 59%, with one sign wrong, and 5 of 14 elements' signs were wrong too. For equal times the compounds' differed by 57%, with no sign wrong. With the phonons' own scattering they differed by 39%, with no sign wrong, in the 14 that gave a value. Most of the measurements are of films or were read off figures, and three doubtful ones were left out. Other studies of three of our worst misses, which we looked for only afterwards, differ from those used by up to tenfold and lie nearer to ours, so these figures may overstate our errors up to twofold.", "doubts": ["Some of these results are doubtful; see the notes after them."], "with_the_phonons'_scattering": "Its phonons weren't calculated, so its stability is unchecked too.", "Hall_coefficient_at_295_K_for_assumed_scattering_1e-10_m3_C": {"r²SCAN": {"equal_mean_free_paths": {"xx": 0.398, "xz": -0.802, "yy": 0.724, "zx": -1.01, "zz": -0.478, "mean": 0.215}, "equal_relaxation_times": {"xx": 0.756, "xz": -0.876, "yy": 2.07, "zx": -1.23, "zz": -0.135, "mean": 0.897}}, "PBEsol": {"equal_mean_free_paths": {"xx": 0.392, "xz": -0.745, "yy": 0.483, "zx": -0.91, "zz": -0.667, "mean": 0.069}, "equal_relaxation_times": {"xx": 0.782, "xz": -0.85, "yy": 1.87, "zx": -1.15, "zz": -0.22, "mean": 0.812}}, "LAK": {"equal_mean_free_paths": {"xx": 0.371, "xz": -0.785, "yy": 0.779, "zx": -1.02, "zz": -0.367, "mean": 0.261}, "equal_relaxation_times": {"xx": 0.732, "xz": -0.879, "yy": 2.2, "zx": -1.26, "zz": -0.074, "mean": 0.952}}, "HSE06": {"equal_mean_free_paths": {"xx": 0.105, "xz": -0.535, "yy": 0.794, "zx": -0.705, "zz": -0.101, "mean": 0.266}, "equal_relaxation_times": {"xx": 0.481, "xz": -0.889, "yy": 2.3, "zx": -1.29, "zz": 0.083, "mean": 0.956}}}, "its_mean_for_equal_paths": {"sign": "All 4 methods with a value have it positive, though they share that assumption.", "range_across_methods_1e-10_m3_C": 0.197, "as_percent_of_their_mean_size": 97.0}, "from_that_mean": {"r²SCAN": {"sign": "as of holes", "Hall_density_1e22_per_cm3": 29.1, "Hall_density_per_atom": 2.67, "Hall_mobility_for_each_nm_of_path_cm2_V_s": 0.148}, "LAK": {"sign": "as of holes", "Hall_density_1e22_per_cm3": 23.9, "Hall_density_per_atom": 2.2, "Hall_mobility_for_each_nm_of_path_cm2_V_s": 0.176}, "HSE06": {"sign": "as of holes", "Hall_density_1e22_per_cm3": 23.5, "Hall_density_per_atom": 2.15, "Hall_mobility_for_each_nm_of_path_cm2_V_s": 0.179}}, "by_band_in_r²SCAN_for_equal_paths": {"about": "The bands near the Fermi level, upwards in energy, but for those with next to no part. Two that a screw axis sticks together on a face of the zone count as one.", "bands": [{"percent_of_the_conductivity": 0.0, "part_of_the_mean_Hall_coefficient_1e-10_m3_C": 0.012}, {"percent_of_the_conductivity": 57.1, "part_of_the_mean_Hall_coefficient_1e-10_m3_C": 2.28}, {"percent_of_the_conductivity": 42.2, "part_of_the_mean_Hall_coefficient_1e-10_m3_C": -1.96}, {"percent_of_the_conductivity": 0.7, "part_of_the_mean_Hall_coefficient_1e-10_m3_C": -0.113}]}, "magnetoresistance": {"about": "The rise of the resistivity in a field, in % and to no finer than 0.001, for equal paths. It depends only on the field times the path. A mean is over fields and currents along x, y and z. These values have no lab check.", "transverse_mean": {"r²SCAN": {"100 T nm": 1.2, "1000 T nm": 37.0}, "PBEsol": {"100 T nm": 1.3, "1000 T nm": 38.0}, "LAK": {"100 T nm": 1.2, "1000 T nm": 36.0}, "HSE06": {"100 T nm": 1.1, "1000 T nm": 35.0}}, "longitudinal_mean": {"r²SCAN": {"100 T nm": 0.71, "1000 T nm": 19.0}, "PBEsol": {"100 T nm": 0.72, "1000 T nm": 19.0}, "LAK": {"100 T nm": 0.69, "1000 T nm": 19.0}, "HSE06": {"100 T nm": 0.69, "1000 T nm": 20.0}}, "in_r²SCAN_at_100_T_nm": {"field along x": {"current along x": 0.96, "current along y": 1.0, "current along z": 1.6}, "field along y": {"current along x": 1.1, "current along y": 0.42, "current along z": 0.75}, "field along z": {"current along x": 2.1, "current along y": 0.92, "current along z": 0.74}}}, "Fermi_surface": {"r²SCAN": {"rho_lambda_1e-16_ohm_m2": {"xx": 19.2, "xz": -0.0831, "yy": 11.3, "zx": -0.0831, "zz": 15.1, "mean": 14.5}, "mean_speed_1e5_m_s": 4.35, "ballistic_conductance_1e15_S_m2": {"(001)": 0.497, "(100)": 0.426, "(010)": 0.611, "(110)": 0.597, "(101)": 0.485, "(011)": 0.593, "(111)": 0.58}}, "PBEsol": {"rho_lambda_1e-16_ohm_m2": {"xx": 18.6, "xz": -0.0691, "yy": 11.3, "zx": -0.0691, "zz": 15.2, "mean": 14.4}, "mean_speed_1e5_m_s": 4.11, "ballistic_conductance_1e15_S_m2": {"(001)": 0.498, "(100)": 0.435, "(010)": 0.615, "(110)": 0.602, "(101)": 0.49, "(011)": 0.596, "(111)": 0.584}}, "LAK": {"rho_lambda_1e-16_ohm_m2": {"xx": 20.1, "xz": -0.119, "yy": 11.4, "zx": -0.119, "zz": 15.5, "mean": 14.8}, "mean_speed_1e5_m_s": 4.35, "ballistic_conductance_1e15_S_m2": {"(001)": 0.486, "(100)": 0.411, "(010)": 0.605, "(110)": 0.591, "(101)": 0.474, "(011)": 0.588, "(111)": 0.574}}, "HSE06": {"rho_lambda_1e-16_ohm_m2": {"xx": 20.4, "xz": -0.176, "yy": 11.2, "zx": -0.176, "zz": 15.5, "mean": 14.8}, "mean_speed_1e5_m_s": 5.83, "ballistic_conductance_1e15_S_m2": {"(001)": 0.483, "(100)": 0.408, "(010)": 0.61, "(110)": 0.594, "(101)": 0.47, "(011)": 0.592, "(111)": 0.577}}}, "at_0_K": {"Hall_coefficient_1e-10_m3_C": {"r²SCAN": {"equal_mean_free_paths": {"xx": 0.807, "xz": -0.632, "yy": 1.88, "zx": -0.843, "zz": 1.07, "mean": 1.25}, "equal_relaxation_times": {"xx": 0.812, "xz": -0.802, "yy": 2.45, "zx": -1.16, "zz": 0.152, "mean": 1.14}}}, "largest_change_of_a_component_with_finer_meshes_and_sheets_in_r²SCAN": {"equal_mean_free_paths": {"1e-10_m3_C": 0.016, "percent_of_the_largest_component": 0.8}, "equal_relaxation_times": {"1e-10_m3_C": 0.009, "percent_of_the_largest_component": 0.4}}}, "copper_calculated_likewise": {"Hall_coefficient_at_295_K_1e-10_m3_C": {"with_the_phonons'_scattering": {"r²SCAN": -0.399, "PBEsol": -0.389, "RPBE": -0.477}, "equal_mean_free_paths": {"r²SCAN": -0.357, "PBEsol": -0.358, "LAK": -0.35, "HSE06": -0.375}, "equal_relaxation_times": {"r²SCAN": -0.452, "PBEsol": -0.453, "LAK": -0.444, "HSE06": -0.472}}, "transverse_magnetoresistance_at_100_T_nm_percent": {"r²SCAN": 0.027, "PBEsol": 0.027, "LAK": 0.027, "HSE06": 0.028}}, "structure_in_r²SCAN": {"conventional_cell": {"lengths_A": [9.4246, 2.8532, 8.3583], "angles_deg": [90.0, 101.35, 90.0]}, "primitive_vectors_A": [[4.7123, -1.4266, 0.0], [4.7123, 1.4266, 0.0], [-1.6451, 0.0, 8.1948]], "fractional_sites": [["Ni", 0.0054, 0.0054, 0.2106], ["Ni", 0.9946, 0.9946, 0.7894], ["Ni", 0.1383, 0.1383, 0.502], ["Ni", 0.8617, 0.8617, 0.498], ["Ni", 0.2822, 0.2822, 0.2483], ["Ni", 0.7178, 0.7178, 0.7517], ["Zn", 0.3617, 0.3617, 0.9752], ["Zn", 0.6383, 0.6383, 0.0248], ["B", 0.3434, 0.3434, 0.6852], ["B", 0.6566, 0.6566, 0.3148], ["B", 0.4847, 0.4847, 0.3872], ["B", 0.5153, 0.5153, 0.6128]]}, "notes_on_the_results": {"doubts": ["In HSE06 the program warned of a possible lower state, with a gap or unpaired spins, though true metals can get that warning too. None was searched for.", "In r²SCAN its bands' parts of the mean Hall coefficient for equal paths nearly cancel, so unequal scattering could change even its sign."]}, "run_times": ["r²SCAN relaxation of the crystal, with a search for lower electronic states, in our DFT code (12 atoms): 363 s on 32 vCPUs (AMD EPYC).", "r²SCAN Fermi sheets at 295 K, with their orbits in a magnetic field, in our DFT code (12 atoms): 367 s on 16 vCPUs (AMD EPYC).", "r²SCAN Fermi sheets at 0 K, with their orbits in a magnetic field, in our DFT code, 2 runs (12 atoms): 84 to 167 s each on 16 vCPUs (Intel Xeon).", "PBEsol Fermi sheets at 295 K, with their orbits in a magnetic field, in our DFT code (12 atoms): 201 s on 16 vCPUs (AMD EPYC).", "LAK Fermi sheets at 295 K, with their orbits in a magnetic field, in our DFT code (12 atoms): 205 s on 16 vCPUs (AMD EPYC).", "HSE06 Fermi sheets at 295 K, with their orbits in a magnetic field, in our DFT code (12 atoms): 461 s on 16 vCPUs (AMD EPYC)."]}